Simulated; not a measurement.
{"material": "amorphous Zr₄₇Hf₂₉Y₁₉Ti₅ oxide", "nominal_atomic_percent": {"Hf": 9.98, "O": 65.58, "Ti": 1.72, "Y": 6.54, "Zr": 16.18}, "how_its_cells_were_made": "The learned potential PET-MAD-S 1.6 cooled 6 melts of about 99 atoms (starting temperature 4200 to 4500 K) at 91 to 99 K/ps, with its pressure corrected to DFT's, to 45% of their starting temperature, and then to 300 K in a few ps. VASP, in r²SCAN+rVV10 without spin, then relaxed each glass's atoms and volume at 0 K. Springs kept the hot anions from pairing. So fast a quench leaves more disorder than a real glass has, and the composition may really crystallise or unmix.", "cell": "Number 4 of 6. One cell's values scatter about the glass's.", "atoms_in_the_cell": {"Hf": 10, "O": 65, "Ti": 2, "Y": 6, "Zr": 16}, "structure": {"method": "A learned potential's quench, last relaxed in r²SCAN+rVV10 by our DFT code.", "cubic_cell_side_angstrom": 10.809, "positions_angstrom": {"Hf": [[9.16, 0.44, 0.95], [0.85, 9.27, 5.77], [1.34, 10.09, 2.59], [6.9, 7.14, 7.95], [1.18, 3.16, 3.86], [2.33, 4.55, 6.82], [3.33, 1.57, 1.86], [3.74, 9.02, 7.92], [10.12, 3.12, 10.3], [9.04, 3.87, 2.67]], "O": [[3.15, 3.24, 8.21], [10.37, 1.1, 10.27], [7.74, 1.51, 5.84], [2.47, 8.71, 9.52], [9.18, 9.48, 9.7], [2.14, 4.77, 4.71], [6.53, 6.96, 5.88], [8.9, 7.35, 7.3], [2.58, 5.87, 0.69], [7.54, 6.75, 1.28], [4.35, 0.15, 7.09], [0.15, 9.21, 7.78], [2.4, 8.46, 1.71], [7.01, 8.44, 3.57], [1.06, 4.08, 10.48], [10.69, 10.23, 4.04], [10.33, 2.74, 8.21], [7.62, 9.44, 0.83], [2.58, 5.69, 8.55], [7.85, 2.34, 3.43], [6.04, 4.36, 4.39], [8.16, 0.61, 8.37], [8.45, 10.69, 2.87], [5.32, 4.53, 10.67], [4.44, 10.29, 9.46], [2.29, 8.18, 6.8], [9.67, 2.34, 1.43], [10.18, 7.28, 1.95], [4.96, 0.24, 0.99], [5.05, 7.75, 8.53], [5.02, 8.66, 1.85], [5.83, 1.82, 9.29], [8.09, 3.49, 9.84], [10.1, 2.73, 4.28], [5.2, 2.33, 2.42], [1.48, 1.36, 2.87], [10.58, 9.79, 1.26], [1.82, 0.81, 8.51], [3.43, 10.56, 3.11], [10.8, 7.12, 10.27], [8.1, 4.59, 6.5], [9.48, 4.86, 0.64], [10.39, 7.72, 5.2], [7.92, 6.88, 9.66], [4.42, 6.28, 3.3], [0.27, 4.5, 2.66], [7.3, 1.12, 0.6], [3.69, 2.43, 10.8], [5.96, 0.12, 4.29], [1.94, 0.17, 5.78], [4.06, 2.25, 4.75], [0.44, 5.49, 6.86], [1.4, 2.81, 6.08], [7.16, 4.14, 1.68], [2.85, 3.47, 2.54], [4.17, 5.03, 6.07], [8.72, 5.61, 3.94], [4.45, 8.98, 5.16], [2.27, 0.04, 0.69], [10.25, 0.48, 6.48], [1.87, 8.67, 4.09], [8.45, 9.73, 5.46], [6.24, 5.26, 8.18], [6.91, 9.23, 7.55], [5.89, 3.0, 6.62]], "Ti": [[0.67, 1.64, 7.28], [6.03, 4.79, 6.42]], "Y": [[7.8, 2.66, 7.79], [6.7, 10.55, 9.66], [9.31, 8.52, 3.53], [0.92, 7.12, 8.33], [6.72, 6.2, 3.18], [0.69, 10.11, 9.87]], "Zr": [[9.02, 7.89, 0.28], [9.48, 5.96, 5.94], [6.5, 9.06, 5.45], [3.14, 4.56, 10.17], [9.13, 0.94, 4.55], [3.68, 9.41, 0.4], [6.39, 10.23, 2.26], [3.98, 4.42, 3.97], [3.91, 1.48, 8.7], [3.76, 0.3, 5.11], [5.9, 2.62, 0.54], [7.32, 5.21, 10.7], [0.57, 5.83, 1.06], [3.67, 8.15, 3.36], [6.27, 2.25, 4.62], [8.99, 9.81, 7.53]]}}, "density": {"method": "The volume that VASP's r²SCAN+rVV10 gave after the learned potential's quench.", "known_error": "It was 4% from the measured density (root mean square) in 45 oxide glasses and dense films.", "g_per_cm3": 6.46}, "thermal_conductivity": {"method": "Calculated by the harmonic theory of Allen and Feldman, in r²SCAN+rVV10 without spin, by our plane-wave PAW DFT code. That relaxed the cell's atoms again at its volume, to 0.003 eV/Å, and found its force constants by perturbation theory, at 500 eV and Γ. They were interpolated to 4×4×4 wavevectors, with the long-ranged forces of the Born charges. A mode's diffusivity sums its couplings to the others by the heat flux, and we gave that sum's delta function a Gaussian's standard deviation of 1.1 meV, which is four spacings of the lower half of the modes. The modes have Bose–Einstein statistics, and the structure is frozen at every temperature. Anharmonicity, the long free paths of sound waves, any electrons' heat and a film's interfaces are left out.", "known_error": "It usually reads low, and it failed its check on films. For about 55 bulk oxide glasses at room temperature, it gave a median 0.8 of the measured value, and 0.65 to 1.1 for eight in ten. About a quarter of those were measured as diffusivities, which we multiplied by our own heat capacities. For 19 oxide and nitride films the median was 0.8 too, but that range was 0.5 to 1.6, and it predicted the changes between one laboratory's films no better than assuming none. In–Zn and In–Ga–Zn oxides read 0.45 to 0.75, and no oxide of Hf or Zr could be checked. Other temperatures are nearly unchecked, and the cold values can be much lower still, as Si₃N₄'s was at 100 K.", "at_300_k_w_per_m_k": 0.894, "along_x_y_and_z_at_300_k_w_per_m_k": [0.933, 0.831, 0.917], "by_temperature_w_per_m_k": {"100 K": 0.436, "150 K": 0.611, "200 K": 0.739, "250 K": 0.83, "300 K": 0.894, "400 K": 0.973, "500 K": 1.02, "600 K": 1.04}}, "dielectric_response": {"method": "Perturbation theory in r²SCAN+rVV10 by our DFT code, on a shifted 2×2×2 mesh, with the ions' part from the harmonic modes at Γ. One soft mode can dominate that part in a cell.", "known_error": "These weren't themselves checked against measurements. In 356 oxide cells both constants were a median 2% above those of a method in VASP, whose static constant erred by about 25% against measured oxides. That one was 1.6 to 1.8 times too high for five of nine films with much La or Zr, and only 0.4 to 0.6 of the four highest measured constants, those of Nb₂O₅, SrTa₂O₆, LaLuO₃ and a bismuth borate.", "electronic_dielectric_constant": 4.45, "static_dielectric_constant": 26.6, "mean_born_charges_e": {"Hf": 4.92, "O": -2.51, "Ti": 4.66, "Y": 3.98, "Zr": 5.06}}, "run_times": ["r²SCAN+rVV10 relaxation, perturbation theory with a field and Allen–Feldman sums in our DFT code (99 atoms): 666 s on 16 vCPUs (AMD EPYC)."]}